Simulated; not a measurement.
{"material": "monolayer SnS₂ on Pd(100)", "family": "contacts to monolayer semiconductors", "design": {"channel": "SnS2", "contact": "Pd", "face": "(100)"}, "system": "monolayer SnS₂ on Pd(100)", "channel": "SnS₂", "contact": "Pd", "contact_structure": "fcc", "contact_face": "(100)", "method": "One unstrained sheet on a slab of the contact, relaxed in r²SCAN+rVV10 by our DFT code, with 0.1 eV of Gaussian smearing, from a structure that the learned potential PET-MAD had chosen and relaxed. The free sheet's HSE06 band edges, with spin–orbit shifts from r²SCAN in VASP, are placed by the electrostatic potential at the sheet's innermost atoms. The values are the cells' weighted mean.", "check_against_measurements": {"summary": "Against published spectra of 18 monolayers on clean conductors (such as those of Bruix et al.), hole barriers were 0.20 eV off (root mean square, and 0.64 at worst), and the change from one channel to another 0.13 eV off, while three monolayer transistors' electron barriers (Xing et al. and Liu et al.) were 0.16 to 0.63 eV under the calculated ones. The change from one contact to another is much less sure: in those spectra it was 0.23 eV off, no better than predicting no change (0.20), and in devices, mostly of thicker flakes that were calculated as one sheet, it was 0.34 eV off against 0.42, a gain that rests on one laboratory's series, with only 5 of 14 large calculated changes measured at half their size or more. One more measured contact gave no result, as its relaxation didn't settle. A later comparison, with one spectrum each of MoSSe, WSSe, PtTe₂, phosphorene, arsenene and PbI₂ (such as that of Sakano et al.), was worse: their hole barriers were 0.38 eV off (0.73 for phosphorene), and a change of channel 0.41 eV, against 0.73 for predicting none. Beyond those, only the dichalcogenides of Mo and W, PtSe₂, InSe and GaSe were compared. The other properties, the metallic compounds and most of the other contacts weren't.", "properties": {"electron barrier": {"bar": "missed, with an error of 0.23 eV in a change of contact in spectra, against 0.20 for predicting no change, though it met the bar in devices and, over all the spectra, for a change of channel", "least_change_taken_as_resolved": "0.45 eV"}, "hole barrier": {"bar": "missed, with an error of 0.23 eV in a change of contact in spectra, against 0.20 for predicting no change, though it met the bar in devices and, over all the spectra, for a change of channel", "least_change_taken_as_resolved": "0.45 eV"}}, "failed": {"a barrier's change between two contacts, against spectra": "an error in a change of 0.23 eV, against a bar of 0.40 and 0.20 for predicting no change, though it beat that against devices"}}, "limits": "This is an ideal, clean and static contact to an undoped sheet, unlike a metal that is evaporated straight onto one. The free sheet's edges are moved rigidly, which leaves out the contact's screening of the gap and the mixing of their states. Barriers read from transistors can be far lower. Only pure Fe, Co and Ni have spin, and no charge density wave is looked for, though a contact's free top layer can relax into one. The sheet can shift one thin slab's work function by up to about 0.3 eV.", "caution": "Some of these results are doubtful; see the notes after them.", "definitions": "The electron barrier is the sheet's conduction edge less the Fermi level, and the hole barrier the Fermi level less its valence edge. The spacing is between the two facing planes of atoms. The work of separation parts the two without letting either relax.", "free_sheet": {"structure": "1T", "lattice_A": [3.655, 3.655], "ionisation_energy_eV": 7.399, "electron_affinity_eV": 4.935}, "values": {"electron_barrier_eV": 0.405, "hole_barrier_eV": 2.059, "work_function_of_slab_underside_eV": 5.15, "vacuum_level_change_on_adding_sheet_eV": 0.154, "rigid_work_of_separation_J_per_m2": 2.034, "spacing_between_outer_planes_A": 1.938}, "cells": [{"contact_thickness": "5 planes", "contact_strains": [0.0295, -0.0094], "area_A2": 115.71, "weight": 0.5, "values": {"electron_barrier_eV": 0.404, "hole_barrier_eV": 2.059, "work_function_of_slab_underside_eV": 5.148, "vacuum_level_change_on_adding_sheet_eV": 0.156, "rigid_work_of_separation_J_per_m2": 2.015, "spacing_between_outer_planes_A": 1.941}, "largest_force_eV_per_A": 0.02, "structure_from_learned_potential": {"cell_A": [[-0.0, 6.331, 0.0], [-18.276, 0.0, 0.0], [0.0, 0.0, 26.879]], "symbols": ["Sn", "S", "S", "Sn", "S", "S", "Sn", "S", "S", "Sn", "S", "S", "Sn", "S", "S", "Sn", "S", "S", "Sn", "S", "S", "Sn", "S", "S", "Sn", "S", "S", "Sn", "S", "S", "Pd", "Pd", "Pd", "Pd", "Pd", "Pd", "Pd", "Pd", "Pd", "Pd", "Pd", "Pd", "Pd", "Pd", "Pd", "Pd", "Pd", "Pd", "Pd", "Pd", "Pd", "Pd", "Pd", "Pd", "Pd", "Pd", "Pd", "Pd", "Pd", "Pd", "Pd", "Pd", "Pd", "Pd", "Pd", "Pd", "Pd", "Pd", "Pd", "Pd", "Pd", "Pd", "Pd", "Pd", "Pd", "Pd", "Pd", "Pd", "Pd", "Pd", "Pd", "Pd", "Pd", "Pd", "Pd", "Pd", "Pd", "Pd", "Pd", "Pd", "Pd", "Pd", "Pd", "Pd", "Pd", "Pd", "Pd", "Pd", "Pd", "Pd", "Pd", "Pd", "Pd", "Pd", "Pd"], "positions_A": [[-31.078, 5.339, 18.25], [-31.031, 7.417, 19.765], [-29.242, 6.398, 16.544], [-32.857, 8.485, 18.32], [-32.862, 10.608, 19.773], [-31.01, 9.563, 16.624], [-27.433, 5.221, 18.297], [-27.457, 7.336, 19.755], [-25.602, 6.206, 16.535], [-29.252, 8.425, 18.257], [-29.269, 10.534, 19.726], [-27.433, 9.458, 16.183], [-23.803, 5.2, 18.179], [-23.781, 7.294, 19.678], [-21.828, 6.277, 16.639], [-25.634, 8.369, 18.291], [-25.583, 10.5, 19.731], [-23.775, 9.391, 16.627], [-20.113, 5.3, 18.449], [-20.151, 7.427, 19.848], [-18.307, 6.376, 16.93], [-21.936, 8.397, 18.259], [-22.013, 10.512, 19.73], [-20.058, 9.564, 16.79], [-16.431, 5.304, 18.355], [-16.422, 7.422, 19.81], [-14.756, 6.369, 16.618], [-18.283, 8.499, 18.424], [-18.265, 10.591, 19.879], [-16.502, 9.508, 16.786], [-2.42, 5.044, 14.84], [-1.182, 2.489, 14.718], [-0.009, -0.008, 14.704], [-4.804, 3.859, 14.656], [-3.631, 1.312, 14.73], [-8.5, 5.044, 14.793], [-7.246, 2.534, 14.805], [-6.014, 0.035, 14.685], [-11.036, 3.829, 14.882], [-9.739, 1.24, 14.829], [-14.643, 4.992, 14.744], [-13.477, 2.464, 14.658], [-12.272, -0.0, 14.685], [-17.111, 3.836, 14.708], [-15.88, 1.269, 14.86], [-1.828, 0.633, 12.772], [-0.609, 4.432, 12.772], [-17.667, 1.899, 12.772], [-4.264, 5.698, 12.772], [-3.046, 3.166, 12.772], [-7.92, 0.633, 12.772], [-6.701, 4.432, 12.772], [-5.483, 1.899, 12.772], [-10.356, 5.698, 12.772], [-9.138, 3.166, 12.772], [-14.012, 0.633, 12.772], [-12.793, 4.432, 12.772], [-11.575, 1.899, 12.772], [-16.448, 5.698, 12.772], [-15.23, 3.166, 12.772], [-1.218, 2.532, 10.838], [0.0, 0.0, 10.838], [-17.058, 3.799, 10.838], [-3.655, 1.266, 10.838], [-2.437, 5.065, 10.838], [-7.31, 2.532, 10.838], [-6.092, 0.0, 10.838], [-4.874, 3.799, 10.838], [-9.747, 1.266, 10.838], [-8.529, 5.065, 10.838], [-13.402, 2.532, 10.838], [-12.184, 0.0, 10.838], [-10.966, 3.799, 10.838], [-15.839, 1.266, 10.838], [-14.621, 5.065, 10.838], [-0.609, 4.432, 8.908], [-17.667, 1.899, 8.908], [-16.448, 5.698, 8.908], [-3.046, 3.166, 8.908], [-1.828, 0.633, 8.908], [-6.701, 4.432, 8.908], [-5.483, 1.899, 8.908], [-4.264, 5.698, 8.908], [-9.138, 3.166, 8.908], [-7.92, 0.633, 8.908], [-12.793, 4.432, 8.908], [-11.575, 1.899, 8.908], [-10.356, 5.698, 8.908], [-15.23, 3.166, 8.908], [-14.012, 0.633, 8.908], [0.0, 0.0, 7.0], [-17.058, 3.799, 7.0], [-15.839, 1.266, 7.0], [-2.437, 5.065, 7.0], [-1.218, 2.532, 7.0], [-6.092, 0.0, 7.0], [-4.874, 3.799, 7.0], [-3.655, 1.266, 7.0], [-8.529, 5.065, 7.0], [-7.31, 2.532, 7.0], [-12.184, 0.0, 7.0], [-10.966, 3.799, 7.0], [-9.747, 1.266, 7.0], [-14.621, 5.065, 7.0], [-13.402, 2.532, 7.0]]}, "structure_after_dft": {"cell_A": [[-0.0, 6.331, 0.0], [-18.276, 0.0, 0.0], [0.0, 0.0, 26.879]], "symbols": ["Sn", "S", "S", "Sn", "S", "S", "Sn", "S", "S", "Sn", "S", "S", "Sn", "S", "S", "Sn", "S", "S", "Sn", "S", "S", "Sn", "S", "S", "Sn", "S", "S", "Sn", "S", "S", "Pd", "Pd", "Pd", "Pd", "Pd", "Pd", "Pd", "Pd", "Pd", "Pd", "Pd", "Pd", "Pd", "Pd", "Pd", "Pd", "Pd", "Pd", "Pd", "Pd", "Pd", "Pd", "Pd", "Pd", "Pd", "Pd", "Pd", "Pd", "Pd", "Pd", "Pd", "Pd", "Pd", "Pd", "Pd", "Pd", "Pd", "Pd", "Pd", "Pd", "Pd", "Pd", "Pd", "Pd", "Pd", "Pd", "Pd", "Pd", "Pd", "Pd", "Pd", "Pd", "Pd", "Pd", "Pd", "Pd", "Pd", "Pd", "Pd", "Pd", "Pd", "Pd", "Pd", "Pd", "Pd", "Pd", "Pd", "Pd", "Pd", "Pd", "Pd", "Pd", "Pd", "Pd", "Pd"], "positions_A": [[-31.076, 5.307, 18.22], [-31.037, 7.386, 19.724], [-29.236, 6.342, 16.591], [-32.867, 8.464, 18.31], [-32.875, 10.584, 19.742], [-31.036, 9.516, 16.666], [-27.434, 5.191, 18.232], [-27.448, 7.315, 19.692], [-25.622, 6.226, 16.575], [-29.24, 8.41, 18.223], [-29.265, 10.519, 19.683], [-27.48, 9.422, 16.466], [-23.799, 5.217, 18.188], [-23.8, 7.316, 19.669], [-21.861, 6.27, 16.644], [-25.647, 8.372, 18.237], [-25.598, 10.495, 19.686], [-23.807, 9.412, 16.653], [-20.122, 5.291, 18.41], [-20.148, 7.418, 19.806], [-18.302, 6.356, 16.871], [-21.953, 8.4, 18.248], [-22.012, 10.509, 19.726], [-20.092, 9.561, 16.769], [-16.437, 5.291, 18.311], [-16.442, 7.398, 19.774], [-14.722, 6.368, 16.634], [-18.288, 8.478, 18.362], [-18.267, 10.569, 19.821], [-16.467, 9.471, 16.764], [-2.445, 5.042, 14.784], [-1.2, 2.507, 14.707], [-0.018, -0.016, 14.653], [-4.825, 3.826, 14.652], [-3.64, 1.279, 14.719], [-8.506, 5.073, 14.72], [-7.297, 2.563, 14.72], [-6.046, 0.049, 14.684], [-10.975, 3.811, 14.821], [-9.725, 1.244, 14.799], [-14.635, 5.017, 14.731], [-13.456, 2.495, 14.647], [-12.234, -0.003, 14.684], [-17.088, 3.816, 14.698], [-15.88, 1.256, 14.815], [-1.828, 0.633, 12.755], [-0.609, 4.432, 12.755], [-17.667, 1.899, 12.755], [-4.264, 5.698, 12.755], [-3.046, 3.166, 12.755], [-7.92, 0.633, 12.755], [-6.701, 4.432, 12.755], [-5.483, 1.899, 12.755], [-10.356, 5.698, 12.755], [-9.138, 3.166, 12.755], [-14.012, 0.633, 12.755], [-12.793, 4.432, 12.755], [-11.575, 1.899, 12.755], [-16.448, 5.698, 12.755], [-15.23, 3.166, 12.755], [-1.218, 2.532, 10.841], [0.0, 0.0, 10.841], [-17.058, 3.799, 10.841], [-3.655, 1.266, 10.841], [-2.437, 5.065, 10.841], [-7.31, 2.532, 10.841], [-6.092, 0.0, 10.841], [-4.874, 3.799, 10.841], [-9.747, 1.266, 10.841], [-8.529, 5.065, 10.841], [-13.402, 2.532, 10.841], [-12.184, 0.0, 10.841], [-10.966, 3.799, 10.841], [-15.839, 1.266, 10.841], [-14.621, 5.065, 10.841], [-0.609, 4.432, 8.939], [-17.667, 1.899, 8.939], [-16.448, 5.698, 8.939], [-3.046, 3.166, 8.939], [-1.828, 0.633, 8.939], [-6.701, 4.432, 8.939], [-5.483, 1.899, 8.939], [-4.264, 5.698, 8.939], [-9.138, 3.166, 8.939], [-7.92, 0.633, 8.939], [-12.793, 4.432, 8.939], [-11.575, 1.899, 8.939], [-10.356, 5.698, 8.939], [-15.23, 3.166, 8.939], [-14.012, 0.633, 8.939], [0.0, 0.0, 7.045], [-17.058, 3.799, 7.045], [-15.839, 1.266, 7.045], [-2.437, 5.065, 7.045], [-1.218, 2.532, 7.045], [-6.092, 0.0, 7.045], [-4.874, 3.799, 7.045], [-3.655, 1.266, 7.045], [-8.529, 5.065, 7.045], [-7.31, 2.532, 7.045], [-12.184, 0.0, 7.045], [-10.966, 3.799, 7.045], [-9.747, 1.266, 7.045], [-14.621, 5.065, 7.045], [-13.402, 2.532, 7.045]]}}, {"contact_thickness": "6 planes", "contact_strains": [0.0295, -0.0094], "area_A2": 115.71, "weight": 0.5, "values": {"electron_barrier_eV": 0.405, "hole_barrier_eV": 2.059, "work_function_of_slab_underside_eV": 5.153, "vacuum_level_change_on_adding_sheet_eV": 0.152, "rigid_work_of_separation_J_per_m2": 2.053, "spacing_between_outer_planes_A": 1.935}, "largest_force_eV_per_A": 0.039, "structure_from_learned_potential": {"cell_A": [[-0.0, 6.331, 0.0], [-18.276, 0.0, 0.0], [0.0, 0.0, 28.814]], "symbols": ["Sn", "S", "S", "Sn", "S", "S", "Sn", "S", "S", "Sn", "S", "S", "Sn", "S", "S", "Sn", "S", "S", "Sn", "S", "S", "Sn", "S", "S", "Sn", "S", "S", "Sn", "S", "S", "Pd", "Pd", "Pd", "Pd", "Pd", "Pd", "Pd", "Pd", "Pd", "Pd", "Pd", "Pd", "Pd", "Pd", "Pd", "Pd", "Pd", "Pd", "Pd", "Pd", "Pd", "Pd", "Pd", "Pd", "Pd", "Pd", "Pd", "Pd", "Pd", "Pd", "Pd", "Pd", "Pd", "Pd", "Pd", "Pd", "Pd", "Pd", "Pd", "Pd", "Pd", "Pd", "Pd", "Pd", "Pd", "Pd", "Pd", "Pd", "Pd", "Pd", "Pd", "Pd", "Pd", "Pd", "Pd", "Pd", "Pd", "Pd", "Pd", "Pd", "Pd", "Pd", "Pd", "Pd", "Pd", "Pd", "Pd", "Pd", "Pd", "Pd", "Pd", "Pd", "Pd", "Pd", "Pd", "Pd", "Pd", "Pd", "Pd", "Pd", "Pd", "Pd", "Pd", "Pd", "Pd", "Pd", "Pd", "Pd", "Pd", "Pd"], "positions_A": [[-32.268, 6.552, 20.287], [-32.257, 8.67, 21.745], [-30.591, 7.621, 18.553], [-34.119, 9.746, 20.36], [-34.101, 11.839, 21.814], [-32.339, 10.753, 18.715], [-28.637, 6.589, 20.183], [-28.59, 8.666, 21.699], [-26.8, 7.645, 18.476], [-30.417, 9.736, 20.256], [-30.422, 11.858, 21.706], [-28.57, 10.812, 18.561], [-24.991, 6.471, 20.232], [-25.014, 8.587, 21.687], [-23.159, 7.456, 18.471], [-26.81, 9.673, 20.19], [-26.829, 11.783, 21.659], [-24.993, 10.714, 18.117], [-21.36, 6.452, 20.114], [-21.343, 8.547, 21.612], [-19.387, 7.532, 18.575], [-23.193, 9.621, 20.218], [-23.142, 11.75, 21.664], [-21.329, 10.644, 18.562], [-17.674, 6.55, 20.387], [-17.71, 8.676, 21.787], [-15.87, 7.624, 18.866], [-19.494, 9.648, 20.199], [-19.575, 11.764, 21.669], [-17.618, 10.812, 18.733], [-2.368, 5.123, 16.59], [-1.193, 2.578, 16.668], [0.014, -0.018, 16.769], [-4.81, 3.798, 16.739], [-3.577, 1.301, 16.62], [-8.597, 5.095, 16.818], [-7.305, 2.501, 16.76], [-6.063, -0.023, 16.726], [-11.042, 3.732, 16.59], [-9.838, 1.267, 16.62], [-14.674, 5.104, 16.642], [-13.444, 2.535, 16.801], [-12.207, -0.074, 16.674], [-17.022, 3.762, 16.652], [-15.851, 1.262, 16.638], [-1.828, 0.633, 14.708], [-0.609, 4.432, 14.708], [-17.667, 1.899, 14.708], [-4.264, 5.698, 14.708], [-3.046, 3.166, 14.708], [-7.92, 0.633, 14.708], [-6.701, 4.432, 14.708], [-5.483, 1.899, 14.708], [-10.356, 5.698, 14.708], [-9.138, 3.166, 14.708], [-14.012, 0.633, 14.708], [-12.793, 4.432, 14.708], [-11.575, 1.899, 14.708], [-16.448, 5.698, 14.708], [-15.23, 3.166, 14.708], [-1.218, 2.532, 12.771], [0.0, 0.0, 12.771], [-17.058, 3.799, 12.771], [-3.655, 1.266, 12.771], [-2.437, 5.065, 12.771], [-7.31, 2.532, 12.771], [-6.092, 0.0, 12.771], [-4.874, 3.799, 12.771], [-9.747, 1.266, 12.771], [-8.529, 5.065, 12.771], [-13.402, 2.532, 12.771], [-12.184, 0.0, 12.771], [-10.966, 3.799, 12.771], [-15.839, 1.266, 12.771], [-14.621, 5.065, 12.771], [-0.609, 4.432, 10.837], [-17.667, 1.899, 10.837], [-16.448, 5.698, 10.837], [-3.046, 3.166, 10.837], [-1.828, 0.633, 10.837], [-6.701, 4.432, 10.837], [-5.483, 1.899, 10.837], [-4.264, 5.698, 10.837], [-9.138, 3.166, 10.837], [-7.92, 0.633, 10.837], [-12.793, 4.432, 10.837], [-11.575, 1.899, 10.837], [-10.356, 5.698, 10.837], [-15.23, 3.166, 10.837], [-14.012, 0.633, 10.837], [0.0, 0.0, 8.909], [-17.058, 3.799, 8.909], [-15.839, 1.266, 8.909], [-2.437, 5.065, 8.909], [-1.218, 2.532, 8.909], [-6.092, 0.0, 8.909], [-4.874, 3.799, 8.909], [-3.655, 1.266, 8.909], [-8.529, 5.065, 8.909], [-7.31, 2.532, 8.909], [-12.184, 0.0, 8.909], [-10.966, 3.799, 8.909], [-9.747, 1.266, 8.909], [-14.621, 5.065, 8.909], [-13.402, 2.532, 8.909], [-17.667, 1.899, 7.0], [-16.448, 5.698, 7.0], [-15.23, 3.166, 7.0], [-1.828, 0.633, 7.0], [-0.609, 4.432, 7.0], [-5.483, 1.899, 7.0], [-4.264, 5.698, 7.0], [-3.046, 3.166, 7.0], [-7.92, 0.633, 7.0], [-6.701, 4.432, 7.0], [-11.575, 1.899, 7.0], [-10.356, 5.698, 7.0], [-9.138, 3.166, 7.0], [-14.012, 0.633, 7.0], [-12.793, 4.432, 7.0]]}, "structure_after_dft": {"cell_A": [[-0.0, 6.331, 0.0], [-18.276, 0.0, 0.0], [0.0, 0.0, 28.814]], "symbols": ["Sn", "S", "S", "Sn", "S", "S", "Sn", "S", "S", "Sn", "S", "S", "Sn", "S", "S", "Sn", "S", "S", "Sn", "S", "S", "Sn", "S", "S", "Sn", "S", "S", "Sn", "S", "S", "Pd", "Pd", "Pd", "Pd", "Pd", "Pd", "Pd", "Pd", "Pd", "Pd", "Pd", "Pd", "Pd", "Pd", "Pd", "Pd", "Pd", "Pd", "Pd", "Pd", "Pd", "Pd", "Pd", "Pd", "Pd", "Pd", "Pd", "Pd", "Pd", "Pd", "Pd", "Pd", "Pd", "Pd", "Pd", "Pd", "Pd", "Pd", "Pd", "Pd", "Pd", "Pd", "Pd", "Pd", "Pd", "Pd", "Pd", "Pd", "Pd", "Pd", "Pd", "Pd", "Pd", "Pd", "Pd", "Pd", "Pd", "Pd", "Pd", "Pd", "Pd", "Pd", "Pd", "Pd", "Pd", "Pd", "Pd", "Pd", "Pd", "Pd", "Pd", "Pd", "Pd", "Pd", "Pd", "Pd", "Pd", "Pd", "Pd", "Pd", "Pd", "Pd", "Pd", "Pd", "Pd", "Pd", "Pd", "Pd", "Pd", "Pd"], "positions_A": [[-32.268, 6.545, 20.234], [-32.27, 8.654, 21.696], [-30.55, 7.621, 18.56], [-34.12, 9.733, 20.287], [-34.096, 11.825, 21.746], [-32.299, 10.719, 18.681], [-28.631, 6.561, 20.148], [-28.593, 8.641, 21.649], [-26.795, 7.596, 18.518], [-30.421, 9.721, 20.233], [-30.43, 11.839, 21.666], [-28.589, 10.771, 18.592], [-24.991, 6.443, 20.157], [-25.003, 8.569, 21.615], [-23.178, 7.485, 18.501], [-26.795, 9.665, 20.15], [-26.822, 11.774, 21.612], [-25.035, 10.679, 18.385], [-21.354, 6.472, 20.115], [-21.358, 8.572, 21.596], [-19.417, 7.53, 18.571], [-23.203, 9.625, 20.158], [-23.153, 11.748, 21.61], [-21.359, 10.669, 18.581], [-17.678, 6.548, 20.337], [-17.702, 8.675, 21.734], [-15.859, 7.61, 18.798], [-19.509, 9.657, 20.178], [-19.565, 11.766, 21.654], [-17.648, 10.818, 18.699], [-2.388, 5.094, 16.583], [-1.202, 2.546, 16.649], [-0.007, -0.023, 16.714], [-4.858, 3.828, 16.65], [-3.607, 1.316, 16.614], [-8.539, 5.077, 16.752], [-7.29, 2.507, 16.73], [-6.066, 0.006, 16.652], [-11.022, 3.761, 16.577], [-9.801, 1.265, 16.617], [-14.656, 5.088, 16.628], [-13.444, 2.526, 16.759], [-12.2, -0.051, 16.657], [-17.037, 3.772, 16.636], [-15.858, 1.254, 16.583], [-1.828, 0.633, 14.684], [-0.609, 4.432, 14.684], [-17.667, 1.899, 14.684], [-4.264, 5.698, 14.684], [-3.046, 3.166, 14.684], [-7.92, 0.633, 14.684], [-6.701, 4.432, 14.684], [-5.483, 1.899, 14.684], [-10.356, 5.698, 14.684], [-9.138, 3.166, 14.684], [-14.012, 0.633, 14.684], [-12.793, 4.432, 14.684], [-11.575, 1.899, 14.684], [-16.448, 5.698, 14.684], [-15.23, 3.166, 14.684], [-1.218, 2.532, 12.764], [0.0, 0.0, 12.764], [-17.058, 3.799, 12.764], [-3.655, 1.266, 12.764], [-2.437, 5.065, 12.764], [-7.31, 2.532, 12.764], [-6.092, 0.0, 12.764], [-4.874, 3.799, 12.764], [-9.747, 1.266, 12.764], [-8.529, 5.065, 12.764], [-13.402, 2.532, 12.764], [-12.184, 0.0, 12.764], [-10.966, 3.799, 12.764], [-15.839, 1.266, 12.764], [-14.621, 5.065, 12.764], [-0.609, 4.432, 10.854], [-17.667, 1.899, 10.854], [-16.448, 5.698, 10.854], [-3.046, 3.166, 10.854], [-1.828, 0.633, 10.854], [-6.701, 4.432, 10.854], [-5.483, 1.899, 10.854], [-4.264, 5.698, 10.854], [-9.138, 3.166, 10.854], [-7.92, 0.633, 10.854], [-12.793, 4.432, 10.854], [-11.575, 1.899, 10.854], [-10.356, 5.698, 10.854], [-15.23, 3.166, 10.854], [-14.012, 0.633, 10.854], [0.0, 0.0, 8.952], [-17.058, 3.799, 8.952], [-15.839, 1.266, 8.952], [-2.437, 5.065, 8.952], [-1.218, 2.532, 8.952], [-6.092, 0.0, 8.952], [-4.874, 3.799, 8.952], [-3.655, 1.266, 8.952], [-8.529, 5.065, 8.952], [-7.31, 2.532, 8.952], [-12.184, 0.0, 8.952], [-10.966, 3.799, 8.952], [-9.747, 1.266, 8.952], [-14.621, 5.065, 8.952], [-13.402, 2.532, 8.952], [-17.667, 1.899, 7.052], [-16.448, 5.698, 7.052], [-15.23, 3.166, 7.052], [-1.828, 0.633, 7.052], [-0.609, 4.432, 7.052], [-5.483, 1.899, 7.052], [-4.264, 5.698, 7.052], [-3.046, 3.166, 7.052], [-7.92, 0.633, 7.052], [-6.701, 4.432, 7.052], [-11.575, 1.899, 7.052], [-10.356, 5.698, 7.052], [-9.138, 3.166, 7.052], [-14.012, 0.633, 7.052], [-12.793, 4.432, 7.052]]}}], "notes_on_the_results": {"notes": ["the sheet is bound by over 2 J/m², so mixed states probably fill its gap, and the barriers only say where the free sheet's edges would lie"]}, "run_times": ["starting structure from the learned potential PET-MAD, 2 runs (105 to 120 atoms): 103 to 157 s each on 16 vCPUs (AMD EPYC).", "r²SCAN+rVV10 relaxation in our DFT code, 2 runs (105 to 120 atoms): 1,352 to 2,193 s each on 60 vCPUs (AMD EPYC, Intel Xeon).", "r²SCAN+rVV10 single point in our DFT code, 2 runs (105 to 120 atoms): 181 to 249 s each on 60 vCPUs (AMD EPYC).", "r²SCAN+rVV10 single points on the whole and its two parts in our DFT code, 2 runs (105 to 120 atoms): 201 to 240 s each on 60 vCPUs (AMD EPYC)."]}